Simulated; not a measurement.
{"formula": "Pt3Ag2", "space_group": "R-3m", "property": "plasma frequency and Fermi velocity", "method": {"name": "r²SCAN", "program": "The DFT code and BoltzTraP2 26.3.1", "known_error": "In our tests on 28 metals, its plasma frequencies missed the measured ones by 13% in the median and were mostly too high, most of all in the magnets Fe and FeSn, at 1.7 and 2.6 times the measured."}, "notes": ["BoltzTraP2 interpolated the bands from 299 irreducible k-points. The sums over the Fermi surface are at 300 K, without spin–orbit coupling. The plasma frequency is Drude's, unscreened. All electrons are taken to have one mean free path λ, which isn't calculated. Correlations that make electrons heavier are left out."], "values": {"plasma_frequency_eV": 6.82, "rms_fermi_velocity_1e5_m_per_s": 6.01, "resistivity_times_mean_free_path_1e-16_ohm_m2": 7.59, "lowest_plasma_frequency_eV": 4.58, "highest_plasma_frequency_eV": 7.7, "resistivity_times_mean_free_path_along_best_axis_1e-16_ohm_m2": 6.09, "resistivity_times_mean_free_path_along_worst_axis_1e-16_ohm_m2": 14.9}, "structure": {"cell": {"a": 2.774, "c": 35.715}, "sites": [["Pt", "3a", 0, 0, 0], ["Pt", "6c", 0, 0, 0.1998], ["Ag", "6c", 0, 0, 0.4003]], "relaxed_in": "r²SCAN", "starting_structure": "a calculated one from the Alexandria database"}, "ground_state": {"method": "r²SCAN", "program": "dft", "energy_above_hull_meV_per_atom": 22, "magnetic_order": "none"}, "notes_on_the_results": {"notes": ["The plasma frequency is 7.70 eV in the ab plane and 4.58 along c, with a root mean square of 6.82. On their own k-mesh, these sums have 0.78 states per eV and atom at the Fermi level.", "The resistivity times λ is 6.09 × 10⁻¹⁶ Ω m² in the ab plane and 14.9 along c, with a harmonic mean of 7.59."]}, "run_times": {"this_property": ["r²SCAN single point with band energies, 3 runs (5 atoms, 675 k-points): from 13 s (bands at 132 k-points) to 20 s (bands at 320 k-points) on 4 vCPUs (AMD EPYC), summing to 52 s.", "BoltzTraP2, band interpolation and Boltzmann transport, 2 runs (5 atoms, 9 bands): 10 s (132 irreducible k-points) and 12 s (299 irreducible k-points) on 4 vCPUs (AMD EPYC).", "Together these used 4.9 vCPU-minutes."]}}